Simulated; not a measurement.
{"formula": "MnRuIr4", "space_group": "Pmmm", "property": "Bader charges", "method": {"name": "r²SCAN, with Bader's analysis of the density", "program": "our DFT code", "known_error": "In our tests on over 100 crystals, our DFT code's and VASP's mean charges of an element differed by 0.01 e in the median, and by about 0.3 e at most, in perchlorates, where our DFT code's match a calculation with all the electrons."}, "notes": ["Sites are numbered by element in the order of the structure's list, and are given only where an element's atoms differ by 0.05 e or more.", "A Bader charge is not an oxidation state: in a salt it's usually smaller, and in an alloy it also counts how the atoms share the space.", "Our own script averages the atoms' charges, and gives any maximum of the density on a bond between two like atoms of a non-metal or metalloid to those atoms.", "Electrons between the atoms, as in an electride, count as an atom's unless the density has a maximum there.", "The values leave out spin–orbit coupling.", "The remaining notes are on the crystal's structure and ground state.", "r²SCAN can give a metal moments that are too large, or that the real one lacks, and can choose the wrong order."], "values": {"mean_charges_e": {"Mn": 0.89, "Ru": 0.29, "Ir": -0.3}, "charges_of_unlike_sites_e": {"Ir1": -0.19, "Ir2": -0.4}, "mean_basin_volumes_Å3": {"Mn": 9.4, "Ru": 12.7, "Ir": 15.3}}, "structure": {"cell": {"a": 2.707, "b": 3.799, "c": 8.108}, "sites": [["Mn", "1a", 0, 0, 0], ["Ru", "1h", 0.5, 0.5, 0.5], ["Ir", "2q", 0, 0, 0.3346], ["Ir", "2t", 0.5, 0.5, 0.1638]], "relaxed_in": "r²SCAN", "starting_structure": "a calculated one from the Alexandria database"}, "ground_state": {"method": "r²SCAN", "program": "our DFT code", "energy_above_hull_meV_per_atom": 52, "magnetic_order": "antiferromagnetic"}, "run_times": {"this_property": ["Our DFT code, r²SCAN single point with Bader charges (12 atoms, 560 k-points, spin-polarised): 63 s on 16 vCPUs (Intel Xeon)."]}}